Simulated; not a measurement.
{"formula": "Y6AuTe3S2", "space_group": "C2/m", "property": "relaxed structure and formation energy", "method": {"name": "r²SCAN+rVV10", "program": "dft"}, "notes": ["A learned potential took the relaxation's first steps, and DFT finished it. No distortion of lower symmetry was looked for, except any that an order of spins or orbitals brings, so the crystal may be unstable against one.", "The values with spin–orbit coupling rest on a further run, with no atom moved. All the others leave it out.", "The hull is built from a list of measured and predicted phases of these elements, in the same method. Most of those were relaxed by a learned potential and then loosely by DFT, which in a few left the potential's cell as it was.", "In our tests the cohesive energies of 22 transition metals missed by 0.4 eV per atom on average, and a compound carries its elements' errors in proportion.", "The states at the Fermi level are averaged over about 0.1 eV.", "A label such as Y1 counts that element's sites, in the structure's order.", "Our list of phases has no other structure of this formula, so none was compared."], "structure": {"cell": {"a": 7.184, "b": 12.41, "c": 7.35, "beta": 108.88}, "sites": [["Y", "4i", 0.2624, 0, 0.7818], ["Y", "8j", 0.2396, 0.1673, 0.2181], ["Au", "2a", 0, 0, 0], ["Te", "2d", 0, 0.5, 0.5], ["Te", "4h", 0, 0.1677, 0.5], ["S", "4g", 0, 0.3341, 0]], "relaxed_in": "r²SCAN+rVV10", "before_relaxation": {"source": "a calculated one from the Alexandria database", "space_group": "C2/m", "cell": {"a": 7.22, "b": 12.48, "c": 7.39, "beta": 108.95}, "sites": [["Y", "4i", 0.2684, 0, 0.7836], ["Y", "8j", 0.2422, 0.1701, 0.2184], ["Au", "2a", 0, 0, 0], ["Te", "2d", 0, 0.5, 0.5], ["Te", "4h", 0, 0.1655, 0.5], ["S", "4g", 0, 0.3337, 0]]}}, "values": {"formation_energy_eV_per_atom": -1.716, "energy_above_hull_meV_per_atom": 30, "cohesive_energy_eV_per_atom": 5.34, "band_gap_eV": 0.0, "states_at_fermi_level_per_eV_per_atom": 0.39, "unenhanced_sommerfeld_coefficient_mJ_per_K2_per_mol_of_atoms": 0.92, "density_g_per_cm3": 6.31, "volume_Å3_per_atom": 25.83, "magnetic_order": "none", "formation_energy_with_spin_orbit_eV_per_atom": -1.725, "band_gap_with_spin_orbit_eV": 0.0, "states_at_fermi_level_with_spin_orbit_per_eV_per_atom": 0.36, "dimensions_of_bonding": 3, "is_polar": false, "nearest_neighbours_Å": {"Y–S": 2.82, "Y–Au": 2.84, "Y–Te": 3.08}, "neighbours": {"Y1": "2 S at 2.82 Å, 1 Au at 2.84 Å and 3 Te (1 at 3.08 and 2 at 3.11 Å)", "Y2": "2 S at 2.83 Å, 1 Au at 2.84 Å and 3 Te (1 at 3.08, 1 at 3.09 and 1 at 3.10 Å)", "Au": "6 Y at 2.84 Å [octahedron, angles 86 to 94°]", "Te1": "6 Y (2 at 3.08 and 4 at 3.10 Å)", "Te2": "6 Y (2 at 3.08, 2 at 3.09 and 2 at 3.11 Å)", "S": "6 Y (2 at 2.82 and 4 at 2.83 Å)"}, "shortest_distances_of_other_pairs_Å": {"Y–Y": 3.85}, "lowest_mixture_of_other_formulas": [{"formula": "Y2TeS", "space_group": "P6_3/mmc", "share_of_atoms": 0.667, "formation_energy_eV_per_atom": -1.982, "structure_is_by_analogy": true}, {"formula": "Y6AuTe5", "space_group": "C2/m", "share_of_atoms": 0.2, "formation_energy_eV_per_atom": -1.502, "structure_is_from": "Alexandria"}, {"formula": "YAu", "space_group": "Cmcm", "share_of_atoms": 0.133, "formation_energy_eV_per_atom": -0.939, "structure_is_from": "the Materials Project"}], "energy_above_that_mixture_meV_per_atom": 30}, "notes_on_the_results": {"notes": ["Through its 3 Te and 2 S, each Y shares edges with 8 Y, and corners with 9 Y (Y–S/Te–Y 84 to 180°). That count leaves out Au.", "The formation energy is relative to hcp Y (ferromagnetic in r²SCAN+rVV10, unlike the real metal; the moments lower that metal by about 40 meV per Y atom), fcc Au, trigonal Te and orthorhombic S₈.", "No lower state came from starting with parallel spins."], "on_the_method": {"known_error": "On compounds with a large volume per atom in our tests, it missed measured formation enthalpies by 0.06 eV per atom and volumes by 1.7% on average. Its competing phases and elements may have used any of our builds. Put on one zero, their energies agreed within 0.13 meV per atom in nine of ten, but about one magnetic run in fifty ended in another state."}}, "run_times": {"relaxation_and_ground_state": ["The learned potential PET-MAD, first guess at the structure, which DFT may not use (12 atoms): 12 s on 4 vCPUs (AMD EPYC).", "r²SCAN+rVV10 single point, 2 runs (12 atoms): 14 s (96 k-points, light settings) and 30 s (32 k-points, spin-polarised) on 4 vCPUs (AMD EPYC).", "r²SCAN+rVV10 single point, 3 runs (12 atoms): from 11 s (96 k-points, spin-polarised, light settings) to 15 s (288 k-points) on 16 vCPUs (AMD EPYC), summing to 39 s.", "r²SCAN+rVV10 relaxation (12 atoms, 5×5×5 k-mesh, 6 steps): 18 s on 16 vCPUs (AMD EPYC).", "r²SCAN+rVV10 single point with band energies (12 atoms, 160 k-points, bands at 241 k-points): 29 s on 16 vCPUs (AMD EPYC).", "r²SCAN+rVV10 single point with density of states (12 atoms, 63 k-points, 504-point k-mesh for the density of states): 15 s on 16 vCPUs (AMD EPYC).", "r²SCAN+rVV10+SOC single point with density of states (12 atoms, 63 k-points, 504-point k-mesh for the density of states): 51 s on 16 vCPUs (AMD EPYC).", "Together these used 44 vCPU-minutes."]}}